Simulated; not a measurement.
{"formula": "Ta3MnGa2C2", "space_group": "P3m1", "property": "electric field gradients and quadrupole couplings", "method": {"name": "r²SCAN", "program": "dft", "known_error": "In our tests on 74 crystals, none a known magnet or with a U, 83 quadrupole couplings lay typically 10% from the measured ones, but small ones can be far off, and in four salts with nearly degenerate d orbitals Fe's Mössbauer splittings were mostly 1.6 to 3 times too large."}, "notes": ["The gradients are for atoms at rest. Vzz is the tensor's principal value of largest size. A coupling is the size of eQVzz/h, for the isotope's tabulated quadrupole moment Q (Stone, IAEA, INDC(NDS)-0833, 2021). A site's number counts its element's sites in the structure's order.", "Spin–orbit coupling is left out, which can move the gradients at and beside Ta. In our tests it moved some heavy elements' by next to nothing, and Bi's in Bi₂Se₃ by over half.", "The gradients are those of the magnetic state, whose order, uneven filling of the orbitals or slight distortion can give a site a gradient or an asymmetry that the structure's symmetry forbids. Where it makes a site's atoms differ, the largest is given. An NQR line leaves out the hyperfine field of that order, which would split it.", "The remaining notes are on the crystal's structure and ground state.", "r²SCAN can give a metal moments that are too large, or that the real one lacks, and can choose the wrong order."], "caution": "The crystal's structure or ground state is in some doubt; see the notes after the results.", "values": {"sites": {"Ta1": {"Vzz_1e21_V_per_m2": 14.0, "asymmetry": 0.0, "isotope": "181Ta", "quadrupole_coupling_size_MHz": 1070, "highest_NQR_line_MHz": 229}, "Ta2": {"Vzz_1e21_V_per_m2": 9.77, "asymmetry": 0.0, "isotope": "181Ta", "quadrupole_coupling_size_MHz": 749, "highest_NQR_line_MHz": 160}, "Ta3": {"Vzz_1e21_V_per_m2": 6.83, "asymmetry": 0.0, "isotope": "181Ta", "quadrupole_coupling_size_MHz": 524, "highest_NQR_line_MHz": 112}, "Mn": {"Vzz_1e21_V_per_m2": -0.29, "asymmetry": 0.0, "isotope": "55Mn", "quadrupole_coupling_size_MHz": 2.31, "highest_NQR_line_MHz": 0.694}, "Ga1": {"Vzz_1e21_V_per_m2": -11.4, "asymmetry": 0.0, "Vzz_axis": "along c", "isotope": "69Ga", "quadrupole_coupling_size_MHz": 47.0, "highest_NQR_line_MHz": 23.5}, "Ga2": {"Vzz_1e21_V_per_m2": -12.9, "asymmetry": 0.0, "Vzz_axis": "along c", "isotope": "69Ga", "quadrupole_coupling_size_MHz": 53.2, "highest_NQR_line_MHz": 26.6}, "C1": {"Vzz_1e21_V_per_m2": 0.22, "asymmetry": 0.0}, "C2": {"Vzz_1e21_V_per_m2": 0.91, "asymmetry": 0.0}}}, "structure": {"cell": {"a": 3.097, "c": 13.183}, "sites": [["Ta", "1a", 0, 0, 0], ["Ta", "1a", 0, 0, 0.3293], ["Ta", "1b", "1/3", "2/3", 0.5167], ["Mn", "1b", "1/3", "2/3", 0.8294], ["Ga", "1a", 0, 0, 0.6805], ["Ga", "1b", "1/3", "2/3", 0.1651], ["C", "1c", "2/3", "1/3", 0.423], ["C", "1c", "2/3", "1/3", 0.9107]], "relaxed_in": "r²SCAN", "starting_structure": "a calculated one from the Open Quantum Materials Database"}, "ground_state": {"method": "r²SCAN", "program": "dft", "energy_above_hull_meV_per_atom": 90, "magnetic_order": "ferromagnetic", "kind_of_order_is_decided_in_this_method": false}, "notes_on_the_results": {"notes": ["By Löwdin's projections, Ga1's p orbital along the axis of Vzz holds 1.01 electrons, and the two across it 0.69 each on average; Ga2's p orbital along the axis of Vzz holds 1.01 electrons, and the two across it 0.66 each on average. These counts move charge from anions to cations, so they compare only between sites with like neighbours, and to about 0.03 electron. In our tests such counts followed large changes of a gradient, but not always those of about 10%.", "At Ta1, Ta2, Ta3, Mn, C1 and C2, a coarser mesh of k-points may change the gradient by up to a quarter, or by 0.04 × 10²¹ V/m² where it is small.", "The remaining notes are on the crystal's structure and ground state.", "The magnetic order is undecided, since the lowest states are too close to rank with confidence."]}, "run_times": {"this_property": ["r²SCAN single point with electric field gradients, 2 runs (8 atoms, spin-polarised): 60 s (1,764 k-points) and 79 s (4,500 k-points) on 16 vCPUs (AMD EPYC).", "r²SCAN single point (8 atoms, 972 k-points, spin-polarised): 33 s on 16 vCPUs (AMD EPYC).", "Together these used 46 vCPU-minutes."]}}